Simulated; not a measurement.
{"formula": "Sc2TiS4", "space_group": "C2/m", "property": "refractive index and optical absorption", "method": {"name": "r²SCAN by independent particles, moved to HSE06's gap, without excitons, local fields, phonons or spin–orbit coupling", "program": "dft", "known_error": "We have no test on magnets, and in our tests on 54 other crystals with direct gaps over 1.2 eV, it missed the refractive index measured below the gap by 3% on average."}, "notes": ["HSE06 can hold up moments and open a false gap in a compound that is really a metal, as many with one d electron or a mixed valence are.", "The onsets share the error of HSE06's gap. In our tests on 44 magnetic insulators of 3d metals, HSE06 missed the measured gap, mostly an edge of absorption, by 0.7 eV on average, and was usually too wide.", "The remaining notes are on the crystal's structure and ground state.", "r²SCAN can choose the wrong magnetic order, or give one to a crystal that really has none."], "caution": "Some of these results are doubtful; see the notes after them.", "structure": {"cell": {"a": 13.481, "b": 3.652, "c": 6.449, "beta": 119.24}, "sites": [["Sc", "4i", 0.2645, 0, 0.2524], ["Ti", "2a", 0, 0, 0], ["S", "4i", 0.1206, 0, 0.8025], ["S", "4i", 0.3691, 0, 0.7181]], "relaxed_in": "r²SCAN", "starting_structure": "a calculated one from the Alexandria database"}, "values": {"refractive_index_at_long_wavelengths": 3.18, "electronic_permittivity": 10.2, "refractive_index_at_589_nm": 3.11, "refractive_index_at_589_nm_by_polarisation": {"at 31° from b": 2.63, "at 31° from a": 3.95, "nearly perpendicular to the ab plane": 2.97}, "birefringence_at_long_wavelengths": 0.623, "birefringence_at_589_nm": 1.314, "abbe_number": null, "onset_of_direct_absorption_at_1_per_μm_eV": 1.45, "onset_above_band_gap_eV": 0.41, "onset_of_direct_absorption_at_10_per_μm_eV": 1.51, "direct_absorption_at_589_nm_per_μm": 45, "efficiency_of_an_ideal_solar_cell_0.5_μm_thick_by_direct_absorption_percent": 20.9}, "ground_state": {"method": "r²SCAN", "program": "dft", "energy_above_hull_meV_per_atom": 56, "magnetic_order": "antiferromagnetic"}, "notes_on_the_results": {"notes": ["Every transition is moved up by 0.99 eV, which makes the least direct gap 1.45 eV, as in HSE06. The band gap in HSE06 is 1.04 eV, and without phonons nothing is absorbed between the two.", "The transition across r²SCAN's least direct gap is weak: its Kane energy 2|p|²/m is 0.16 eV, as a mean over polarisations. No transition at that point up to 3.0 eV higher has a mean Kane energy of 1 eV. But absorption is strong just above that gap, so the transition across the least direct gap doesn't describe the edge.", "Some polarisation reaches 1 per μm at 1.45 eV, and at 1.53 eV all of them do, a spread of 0.08 eV. The first polarisation lies at 7° from b and the last nearly perpendicular to the ab plane, 88° apart.", "Up to 8 eV, the mean ε₂, smoothed by 0.1 eV, has peaks of 13 at 2.1 eV, 8.1 at 4.7 eV and 7.6 at 6.8 eV.", "Light of 589 nm lies above the direct gap, so the index there is the real part of a complex one, which we haven't tested and which can change fast with the wavelength. The mean index doesn't rise from 656 nm to 486, where it is 3.47 and 2.35, so it has no Abbe number.", "The mean indices, the absorption, its onsets and the efficiency are from n and k averaged over the three principal polarisations, whose permittivities are the eigenvalues of the complex tensor. The electronic permittivity is the mean of those eigenvalues in the static limit, and so needn't be the mean index squared. At 589 nm the three polarisations have indices of 2.14, 2.76 and 4.42, and coefficients 4πk/λ of 30, 22 and 85 per μm. The principal polarisations aren't all linear here, so their indices differ from those of linear ones, which give the birefringence. The onsets that are given for single polarisations are for linear ones, which needn't be these. Where the polarisations differ much, a real film or powder can be far from their mean, depending on its grains' size and orientation.", "Sunlight (AM1.5G) offers 46.1 mA/cm² above the band gap of 1.04 eV, of which a film 500 nm thick on a mirror, with no reflection at its front, absorbs 30.7 by direct transitions. With only the radiative loss of a perfect absorber with that gap, a film's efficiency would be 20.9%. With so indirect a gap a real film also absorbs with a phonon's help, as silicon does, and could be far more efficient. That is as uncertain as the absorption near the edge.", "The shift exceeds the gap that it corrects, so the strength of the absorption near the edge is uncertain. Where that absorption is strong, the index is uncertain too, even at long wavelengths. In a magnet one shift for all transitions is crude, and those within an ion's own shell, which colour many such crystals, are missing. Its magnetic order, with its orbitals, has less symmetry than the given structure, and so adds to any difference between polarisations. Domains, or warmth, would average that part out.", "The remaining notes are on the crystal's structure and ground state.", "Without a U, the gap in r²SCAN of a compound with moments on an open d shell can be several times too narrow."]}, "run_times": {"this_property": ["HSE06 single point with band energies (14 atoms, 36 k-points, bands at 14 k-points, spin-polarised): 51 s on 16 vCPUs (AMD EPYC).", "r²SCAN single point with independent-particle optics (14 atoms, 180 k-points, 142 bands, k·p interpolation between the k-points, spin-polarised): 79 s on 16 vCPUs (AMD EPYC).", "r²SCAN single point with independent-particle optics (14 atoms, 180 k-points, 1 k-point for the optics, 48 empty bands, spin-polarised): 48 s on 16 vCPUs (AMD EPYC).", "Together these used 47 vCPU-minutes."]}}